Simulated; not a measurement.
{"formula": "CuVF6", "space_group": "P-1", "property": "band gap and magnetic moments under pressure", "method": {"name": "r²SCAN, from cells of slightly less and more volume with the shape and atoms relaxed, at 0 K", "program": "dft", "known_error": "In our tests of r²SCAN on nine mostly stiff crystals without moments, the gap's dE/d ln V was on average 1.0 eV from the measured one and its dE/dP 7 meV per GPa, though a soft crystal's error per GPa can be many times that, and those tests say nothing of a magnet's slopes."}, "notes": ["The remaining notes are on the crystal's structure and ground state.", "r²SCAN can choose the wrong magnetic order, or give one to a crystal that really has none."], "caution": "Some of these results are doubtful; see the notes after them.", "values": {"gap_slope_with_pressure_meV_per_GPa": -25.2, "gap_slope_with_log_volume_eV": 0.62, "least_direct_gap_slope_with_log_volume_eV": 0.56, "log_moment_slope_with_log_volume": -0.07, "hydrostatic_bulk_modulus_GPa": 24.4}, "structure": {"cell": {"a": 4.877, "b": 4.982, "c": 5.212, "alpha": 116.43, "beta": 89.97, "gamma": 117.69}, "sites": [["Cu", "1a", 0, 0, 0], ["V", "1f", 0.5, 0, 0.5], ["F", "2i", 0.1286, 0.8819, 0.2614], ["F", "2i", 0.2612, 0.8753, 0.7536], ["F", "2i", 0.4114, 0.5625, 0.2769]], "relaxed_in": "r²SCAN", "starting_structure": "a calculated one, made by putting other elements into a structure from the Materials Project or the Crystallography Open Database and relaxing it with the learned potential PET-OMat"}, "ground_state": {"method": "r²SCAN", "program": "dft", "energy_above_hull_meV_per_atom": 0, "band_gap_eV": 0.59, "magnetic_order": "ferrimagnetic"}, "notes_on_the_results": {"notes": ["With 2% less and more volume (steps of 0.02 in ln V), and the shape and atoms relaxed, in the same magnetic order, the pressure changes by +0.52 and −0.46 GPa, which is a bulk modulus of 24.4 GPa. Each 1% of volume changes a by 0.41%, b by 0.57% and c by 0.08%, and the angles too.", "The r²SCAN gap changes by −13 meV when squeezed and by +12 meV when stretched, so dE/d ln V is 0.62 eV and dE/dP is −25.2 meV per GPa.", "The least direct gap changes by −12 meV when squeezed and by +11 meV when stretched, so its dE/d ln V is 0.56 eV and its dE/dP is −22.9 meV per GPa.", "The integral of the spin density's size, which is 0.25 μB per atom, changes by +0.13% when squeezed and by −0.13% when stretched, so d ln m/d ln V is −0.07.", "A slope of under 1 eV in the volume is within the method's error, so even its sign is unsure.", "The remaining notes are on the crystal's structure and ground state.", "Without a U, the gap in r²SCAN of a compound with moments on an open d shell can be several times too narrow."]}, "run_times": {"this_property": ["r²SCAN relaxation in a fixed cell, 9 runs (8 atoms, 432 k-points, spin-polarised): from 26 s (2 steps) to 46 s (5 steps) on 16 vCPUs (AMD EPYC), summing to 5.2 min.", "r²SCAN single point with band energies, 3 runs (8 atoms, 432 k-points, bands at 160 k-points, spin-polarised): 14 to 21 s each on 16 vCPUs (AMD EPYC), summing to 53 s.", "Together these used 98 vCPU-minutes."]}}